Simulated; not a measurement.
{"fragment": "Si", "formula": "Si", "covered_by": "Si*, 14 in the cell, or 13.4 a nm²", "face": "δ-Ni₂Si(100)", "about": "Part of a network of reactions for the thermal atomic layer deposition of Ni2Si on itself. The slab was cut from the crystal at rev-vdW-DF2's lattice (a = 5.016, b = 3.715, c = 7.040 Å), and is 6.9 Å thick, with its lowest 44% of atoms held and Ni outermost. In rev-vdW-DF2 it had the lowest surface energy, by only 1 to 3%, of 57 endings of 9 low-index faces that aren't polar, each in its smallest cell, at chemical potentials midway between those of the film's equilibria with its two neighbouring solids. In rev-vdW-DF2's tests of this slab with Cl, CO and an adatom, a finer k-mesh than the energies' moved an energy of adsorption by up to 0.007 eV (0.5%), a wider cell (where the site was the same) by 0.009 eV (0.7%), and more held layers by 0.07 eV (5.0%), where the percentages are of those energies' mean size. The film is taken to be this form of the crystal, though it may grow in another, or be amorphous.", "method": "Plane-wave PAW DFT in our DFT code. rev-vdW-DF2 made the structures and vibrations, from starts that learned potentials proposed, and r²SCAN+rVV10, optB88-vdW and RPBE are single points on those structures. optB88-vdW is close kin to rev-vdW-DF2, so their agreement shows little. RPBE has no dispersion, so it binds large fragments too weakly, to the slab and to each other. A star marks what is adsorbed. Energies are electronic, with no zero-point energy unless they say so. PET-MAD ran with D3 dispersion. The slab is Ni48Si24, with its lowest 32 atoms held, in a cell of 1.05 nm² by 22.5 Å, with a dipole correction. Its k-mesh is 2×2 shifted for structures and 3×3 for energies, which are extrapolated from a Gaussian smearing of 0.2 eV. Each energy had a search for lower electronic states. rev-vdW-DF2's also tested for a magnet, and the other methods have spin only where it found one. In a bond or a structure the slab's atoms are marked (s) and the layer's (l), and z is from the slab's highest atom under the layer alone. Atoms count as bonded within 1.22 times the sum of their covalent radii plus 0.1 Å, and hollows of different stacking aren't told apart. Wavenumbers are with the slab held still, so by the reduced mass the stretch of a bond to one of its atoms is too low, by up to about half where that atom is much the lighter. The layer is held still too, so the stretch of a heavy atom's bond to one of its light atoms can be several times too low. The layer serves as the surface. Its atoms stay near their places in the lowest arrangement found in which all touch the slab, and none of the slab's moves by over about 1.8 Å. Each energy is taken against that layer alone. Whatever the equation names is added to the whole layer. Whether such a layer would form, or last at a process's temperature, isn't tested here.", "the_layer_alone_in_rev-vdW-DF2": {"copies_by_their_bonds": {"Si to 2 Ni": 4, "Si to 3 Ni and 2 Si": 4, "Si to 2 Ni and 1 Si": 2, "Si to 3 Ni and 1 Si": 2, "Si to 1 Ni": 2}, "contacts_of_bonding_length_between_copies": {"Si–Si": 18}}, "known_errors": ["Against 9 binding energies of H, O and small molecules on Ru, Rh and Ir, derived from measurements, the mean absolute error was 0.33 eV (29% of the mean size) in rev-vdW-DF2, 0.49 (43%) in r²SCAN+rVV10, 0.33 (29%) in optB88-vdW and 0.29 (25%) in RPBE. In rev-vdW-DF2, all of them were too strong. RPBE's error is mostly that of NH₃ and two alkanes, which it binds too weakly or not at all. In rev-vdW-DF2, 7 differences between them of over 0.2 eV (0.61 on average) were 25% off, and 100% had the right sign. So rev-vdW-DF2 missed our pass mark (0.2 eV and 25%, with differences under 50% off and 85% right in sign). Trends between faces are barely tested. No measured case had a halogen, a precursor or a large ligand, or was on Mo or a compound.", "No measured case had B, Si, P, a bare cluster or a C–C scission, and the error in an energy of formation grows with each atom.", "That check is of clean faces. Among spectators only two values were checked, water's binding among O on Ru and CO's barrier to burning among O on Rh (with 0.44 of a layer, against the measured 0.5), and the mean absolute error was 0.18 eV (20% of the mean size) in rev-vdW-DF2, 0.33 (37%) in r²SCAN+rVV10, 0.18 (21%) in optB88-vdW and 0.27 (30%) in RPBE. These are too few for a pass.", "A lower arrangement may exist. A fragment that is no step's reactant has seldom had such a start.", "Of 161 random states and tops on covered faces, a search twice as long from another seed found one lower by over 0.1 eV for 29 (18%), by 1.12 eV at most, and only a higher one for 25. It found one for 1 of the 2 that had none.", "In 14 random cases with no spin in the narrower cells, VASP's r²SCAN+rVV10 gave the saddles' heights over their two ends within 0.008 eV of this program's on average (1.0% of their mean size), and 0.04 eV at worst."], "search": "The learned potential PET-MAD relaxed 32 starts. Another learned potential relaxed the lowest again, with more starts. DFT relaxed 2 of the proposed structures.", "reaction": "SiH4(g) → Si* + 2 H2(g)", "its_energy_eV": {"covered": {"rev-vdW-DF2": -0.19, "r²SCAN+rVV10": -0.15, "optB88-vdW": -0.11, "RPBE": 0.04, "range": "0.23 eV, 188% of their mean size (0.08 eV without RPBE)", "signs": "differ, but only by RPBE's"}, "clean": {"rev-vdW-DF2": -0.67, "r²SCAN+rVV10": -0.56, "optB88-vdW": -0.53, "RPBE": -0.51}}, "rise_from_the_clean_face_eV": {"rev-vdW-DF2": 0.48, "r²SCAN+rVV10": 0.41, "optB88-vdW": 0.42, "RPBE": 0.56, "range": "0.15 eV, 32% of their mean size (0.07 eV without RPBE)", "signs": "agree"}, "in_rev-vdW-DF2": {"bonded": "Si to 1 Ni and 3 Si", "bonded_on_the_clean_face": "Si to 4 Ni and 1 Si", "bonds_to_the_slab_Å": {"Si1–Si(l)": [2.4, 2.45, 2.45], "Si1–Ni(s)": [2.42]}, "bader_charge_e": 0.18, "work_function_eV": {"the_layer_alone": 4.92, "with_it": 4.94}, "wavenumbers_cm-1": "243 247 265", "structure_Å": "Si1 0.00 0.00 2.28; Ni(s) 0.23 0.25 -0.12; Si(l) 1.57 1.66 1.53; Si(l) -1.92 0.73 0.95; Si(l) 0.84 -1.88 0.95"}, "notes_on_the_results": {"doubts": ["Si* on the clean face moves an atom of the slab by 0.76 Å, so it doesn't simply lie on the face as that was cut."]}, "run_times": ["a search for a fragment's layers with the learned potential PET-MAD (97 atoms): 3,870 s on 16 vCPUs (AMD EPYC).", "anneals by molecular dynamics, and relaxations with a learned potential, and not DFT (86 atoms): 100 s on one shared H100.", "relaxations with a learned potential, and not DFT, 2 runs (86 to 87 atoms): 1 to 4 s each on one shared H100.", "rev-vdW-DF2 relaxation of a slab in our DFT code, 7 runs (86 to 87 atoms): 56 to 102 s each on 16 vCPUs (AMD EPYC).", "rev-vdW-DF2 single point on a slab in our DFT code, with a search for lower electronic states, 3 runs (86 to 87 atoms): 22 to 509 s each on 16 vCPUs (AMD EPYC, Intel Xeon).", "a search for a fragment's poses with the learned potential PET-MAD (87 atoms): 131 s on 16 vCPUs (Intel Xeon).", "r²SCAN+rVV10 single point on a slab in our DFT code, with a search for lower electronic states, 2 runs (86 to 87 atoms): 106 to 149 s each on 16 vCPUs (AMD EPYC).", "optB88-vdW single point on a slab in our DFT code, with a search for lower electronic states, 2 runs (86 to 87 atoms): 45 to 51 s each on 16 vCPUs (AMD EPYC, Intel Xeon).", "RPBE single point on a slab in our DFT code, with a search for lower electronic states, 2 runs (86 to 87 atoms): 26 to 43 s each on 16 vCPUs (AMD EPYC).", "rev-vdW-DF2 force constants of an adsorbate by finite differences in our DFT code (87 atoms): 57 s on 16 vCPUs (AMD EPYC)."]}